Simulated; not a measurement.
{"formula": "Ca3UNp2N6", "space_group": "C2/m", "property": "band gap", "method": {"name": "HSE06, without phonons or spin–orbit coupling", "program": "dft", "known_error": "We have no test on such magnets, and in our tests on four magnetic dioxides of actinides HSE06 missed the measured gap by 0.3 eV on average."}, "notes": ["The least direct gap is taken within one spin.", "HSE06's band edges were sought on its k-mesh, at points where the ground state's bands lie at or near their edges, and where its own levels pointed to a narrower gap. So a place that symmetry doesn't fix is usually taken from those bands, and is only rough.", "HSE06 with spin–orbit coupling isn't set up here for magnets.", "Spin–orbit coupling, which is left out, splits a partly filled f shell, and may change this gap markedly.", "Coordinates of k are in the reciprocal axes of the conventional cell.", "The remaining notes are on the crystal's structure and ground state.", "A partly filled 5f shell has several states in r²SCAN, and a calculation can end in one that is up to 0.1 eV per atom above the lowest, with another gap and another ranking of the magnetic orders. In our tests, r²SCAN's volumes for metals with moments on uranium, plutonium or americium ran from 6% too small to 15% too large. In our tests against measurement, r²SCAN bound U₂N₃ too strongly, by 0.12 to 0.15 eV per atom, though it had UN's formation energy right.", "The ground state's moments on uranium and neptunium are the spins alone, without the orbital moments that spin–orbit coupling brings. The real moments on uranium and neptunium, and their order, may be quite different, and in many such metals they vanish.", "DFT can miss strong correlation in the 5f bands of uranium and neptunium, so the real states at the Fermi level may be quite different.", "r²SCAN can give a metal moments that are too large, or that the real one lacks, and can choose the wrong order."], "caution": "Some of these results are doubtful; see the notes after them.", "values": {"band_gap_eV": 0.27, "gap_type": "indirect, but nearly direct", "valence_top_at": "near k = (0, 1, 0.17)", "conduction_bottom_at": "zone-boundary point k = (0.5, 0.5, −0.5)", "least_direct_gap_eV": 0.29, "least_direct_gap_at": "zone-boundary point k = (0, 1, 0)", "band_gap_with_spin_orbit_eV": null}, "structure": {"cell": {"a": 6.092, "b": 10.55, "c": 6.058, "beta": 109.6}, "sites": [["Ca", "2a", 0, 0, 0], ["Ca", "4g", 0, 0.3346, 0], ["U", "2d", 0, 0.5, 0.5], ["Np", "4h", 0, 0.1668, 0.5], ["N", "4i", 0.252, 0, 0.7172], ["N", "8j", 0.2334, 0.3398, 0.72]], "relaxed_in": "r²SCAN", "starting_structure": "a calculated one from the Alexandria database"}, "ground_state": {"method": "r²SCAN", "program": "dft", "energy_above_hull_meV_per_atom": 11, "band_gap_eV": 0.0, "band_gap_with_spin_orbit_eV": 0.0, "magnetic_order": "ferromagnetic"}, "notes_on_the_results": {"notes": ["Both edges belong to the majority spin.", "HSE06's state is the lower of two that were found with the d or f orbitals filled differently, by 13 meV per atom.", "The remaining notes are on the crystal's structure and ground state.", "A distortion to a lower symmetry shifts atoms by up to 0.03 Å, which is averaged out in the structure that is given.", "Spin–orbit coupling takes the ground state's density of states at the Fermi level from 0.21 to 0.34 per eV per atom."]}, "run_times": {"this_property": ["HSE06 single point with band energies, 3 runs (12 atoms, 100 k-points, spin-polarised): from 7.0 min to 22 min (both of those: bands at 13 k-points) on 16 vCPUs, summing to 39 min.", "PBEsol+U single point, 2 runs (12 atoms, 18 k-points, spin-polarised): 29 s to 3.8 min each on 4 vCPUs (Intel Xeon).", "PBEsol+U search for the lowest filling of the orbitals (12 atoms, 18 k-points, spin-polarised, light settings): 4.5 min on 4 vCPUs (Intel Xeon).", "Together these used 11 vCPU-hours."]}}